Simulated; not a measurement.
{"formula": "Cu5AuZn2", "space_group": "Pbam", "property": "plasma frequency and Fermi velocity", "method": {"name": "r²SCAN", "program": "The DFT code and BoltzTraP2 26.3.1", "known_error": "In our tests on 28 metals, its plasma frequencies missed the measured ones by 13% in the median and were mostly too high, most of all in the magnets Fe and FeSn, at 1.7 and 2.6 times the measured."}, "notes": ["BoltzTraP2 interpolated the bands from 3192 irreducible k-points. The sums over the Fermi surface are at 300 K, without spin–orbit coupling. The plasma frequency is Drude's, unscreened. All electrons are taken to have one mean free path λ, which isn't calculated. Correlations that make electrons heavier are left out."], "values": {"plasma_frequency_eV": 7.05, "rms_fermi_velocity_1e5_m_per_s": 9.62, "resistivity_times_mean_free_path_1e-16_ohm_m2": 10.0, "lowest_plasma_frequency_eV": 6.87, "highest_plasma_frequency_eV": 7.2, "resistivity_times_mean_free_path_along_best_axis_1e-16_ohm_m2": 9.63, "resistivity_times_mean_free_path_along_worst_axis_1e-16_ohm_m2": 10.4}, "structure": {"cell": {"a": 5.244, "b": 10.5, "c": 3.704}, "sites": [["Cu", "2a", 0, 0, 0], ["Cu", "4g", 0.0021, 0.2451, 0], ["Cu", "4h", 0.2433, 0.1306, 0.5], ["Au", "2c", 0, 0.5, 0], ["Zn", "4h", 0.2417, 0.8707, 0.5]], "relaxed_in": "r²SCAN", "starting_structure": "a calculated one from the Alexandria database"}, "ground_state": {"method": "r²SCAN", "program": "dft", "energy_above_hull_meV_per_atom": 5, "magnetic_order": "none"}, "notes_on_the_results": {"notes": ["The plasma frequency is 7.20 eV along b, 7.09 along c and 6.87 along a, with a root mean square of 7.05. On their own k-mesh, these sums have 0.26 states per eV and atom at the Fermi level.", "The resistivity times λ is 9.63 × 10⁻¹⁶ Ω m² along b, 9.99 along c and 10.4 along a, with a harmonic mean of 10.0."]}, "run_times": {"this_property": ["r²SCAN single point with band energies, 15 runs (16 atoms, 216 k-points): from 9 s (bands at 80 k-points) to 2.0 min (bands at 320 k-points) on 16 vCPUs, summing to 11 min.", "BoltzTraP2, band interpolation and Boltzmann transport, 4 runs (16 atoms, 10 bands): from 21 s (183 irreducible k-points) to 31 s (80 irreducible k-points) on 4 vCPUs (AMD EPYC), summing to 1.9 min.", "BoltzTraP2, band interpolation and Boltzmann transport (16 atoms, 10 bands, 3,192 irreducible k-points): 42 s on 32 vCPUs (AMD EPYC).", "Together these used 3.4 vCPU-hours."]}}